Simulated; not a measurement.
{"formula": "C14H12InN5O8", "space_group": "Aea2", "property": "relaxed structure and formation energy", "method": {"name": "r²SCAN+rVV10", "program": "dft", "known_error": "On molecular and organic crystals with hydrogen in our tests, none with a Hubbard U, it put 14 formation energies 0.1 eV per atom below their measured enthalpies, and made volumes 5% too small, on average. Its competing phases and elements may have used any of our builds. Put on one zero, their energies agreed within 0.13 meV per atom in nine of ten, but about one magnetic run in fifty ended in another state."}, "notes": ["The hull is built from a list of measured and predicted phases of these elements, in the same method. Most of those were relaxed by a learned potential and then loosely by DFT, which in a few left the potential's cell as it was.", "The formation energy leaves out zero-point energy, which matters with so much hydrogen, and in our tests those of compounds rich in N–H bonds lay 0.06 to 0.19 eV per atom below their measured enthalpies.", "An organic compound can lie far above the hull and still keep, since its bonds change only over high barriers.", "The groups are judged by their atoms' distances, and leave out bonds to metals.", "A label such as C1 counts that element's sites, in the structure's order.", "The formation energy is relative to fcc In, graphite, O₂ molecules, N₂ molecules and H₂ molecules.", "Our list of phases has no other structure of this formula, so none was compared.", "The gap in r²SCAN+rVV10 is typically 20 to 30% too narrow, by our tests."], "caution": "Some of these results are doubtful; see the notes after them.", "structure": {"cell": {"a": 10.732, "b": 12.05, "c": 12.915}, "sites": [["In", "4a", 0, 0, -0.0035], ["C", "8b", 0.0238, 0.1717, 0.1739], ["C", "8b", 0.0513, 0.2217, 0.2681], ["C", "8b", 0.0792, 0.2881, 0.603], ["C", "8b", 0.097, 0.4433, 0.0382], ["C", "8b", 0.15, 0.1788, 0.3237], ["C", "8b", 0.1781, 0.0352, 0.8361], ["C", "8b", 0.2121, 0.0873, 0.2821], ["O", "8b", 0.1057, 0.3489, 0.525], ["O", "8b", 0.1294, 0.1987, 0.6243], ["O", "8b", 0.1275, 0.4515, 0.3015], ["O", "8b", 0.145, 0.0864, 0.9191], ["N", "4a", 0, 0, 0.6007], ["N", "8b", 0.0875, 0.0837, 0.1406], ["N", "8b", 0.1795, 0.0395, 0.1931], ["H", "8b", -0.0019, 0.2918, 0.2956], ["H", "8b", 0.0432, 0.0579, 0.6466], ["H", "8b", 0.0516, 0.3871, 0.984], ["H", "8b", 0.1506, 0.0064, 0.4977], ["H", "8b", 0.1586, 0.3984, 0.0902], ["H", "8b", 0.1784, 0.2142, 0.3972]], "relaxed_in": "r²SCAN+rVV10", "before_relaxation": {"source": "a measured one from the Crystallography Open Database", "space_group": "Aea2", "cell": {"a": 12.928, "b": 10.806, "c": 12.262}, "sites": [["In", "4a", 0, 0, 0], ["C", "8b", 0.0284, 0.1701, 0.1754], ["C", "8b", 0.0591, 0.2195, 0.2679], ["C", "8b", 0.0743, 0.2903, 0.6046], ["C", "8b", 0.0963, 0.446, 0.0349], ["C", "8b", 0.1562, 0.1779, 0.3225], ["C", "8b", 0.1757, 0.0325, 0.8348], ["C", "8b", 0.2168, 0.0857, 0.2824], ["O", "8b", 0.1022, 0.3516, 0.5273], ["O", "8b", 0.1241, 0.2023, 0.6256], ["O", "8b", 0.126, 0.4523, 0.2987], ["O", "8b", 0.1427, 0.0808, 0.92], ["N", "4a", 0, 0, 0.5956], ["N", "8b", 0.0886, 0.0827, 0.142], ["N", "8b", 0.1815, 0.0389, 0.1934], ["H", "8b", 0.0195, 0.2816, 0.2998], ["H", "8b", 0.0236, 0.0605, 0.6394], ["H", "8b", 0.0739, 0.3868, 0.9815], ["H", "8b", 0.133, 0.0119, 0.4994], ["H", "8b", 0.1411, 0.4062, 0.0866], ["H", "8b", 0.1762, 0.2168, 0.3868]]}}, "values": {"formation_energy_eV_per_atom": -0.422, "energy_above_hull_meV_per_atom": 241, "cohesive_energy_eV_per_atom": 5.06, "band_gap_eV": 3.08, "gap_is_direct": true, "least_direct_gap_eV": 3.08, "density_g_per_cm3": 1.96, "volume_Å3_per_atom": 10.44, "magnetic_order": "none", "covalent_groups_of_non_metals_per_formula_unit": {"C6H2N2O4": 2, "C2H8N": 1}, "dimensions_of_bonding": 2, "is_polar": true, "nearest_neighbours_Å": {"N–H": 1.03, "C–H": 1.08, "C–O": 1.23, "N–N": 1.31, "C–N": 1.33, "In–O": 2.12}, "neighbours": {"In": "4 O (2 at 2.12 and 2 at 2.18 Å) and 2 N at 2.32 Å [InO₄N₂ octahedron, angles 73 to 124°; 2 more O at 2.92 Å]", "C1 and C7": "1 N at 1.33 Å and 2 C at 1.39 to 1.51 Å", "C2 and C5": "1 H at 1.08 Å and 2 C at 1.38 to 1.40 Å (C–C–C 117 to 118°)", "C3 and C6": "2 O at 1.23 to 1.29 Å (125° apart) and 1 C at 1.51 Å", "C4": "3 H at 1.09 Å and 1 N at 1.48 Å", "O1 and O4": "1 C at 1.28 to 1.29 Å and 1 In at 2.12 to 2.18 Å (C–O–In 111 to 120°)", "O2 and O3": "1 C at 1.23 to 1.24 Å", "N1": "2 H at 1.03 Å (109° apart) and 2 C at 1.48 Å (C–N–C 114°)", "N2": "1 N at 1.31 Å, 1 C at 1.33 Å (N–N–C 123°) and 1 In at 2.32 Å", "N3": "1 N at 1.31 Å and 1 C at 1.33 Å (N–N–C 118°)", "H1, H3, H4, H5 and H6": "1 C at 1.08 to 1.09 Å", "H2": "1 N at 1.03 Å, facing 1 O at 1.95 Å (N–H···O 136°)"}, "lowest_mixture_of_other_formulas": [{"formula": "NH4HCO3", "space_group": "Pccn", "share_of_atoms": 0.438, "formation_energy_eV_per_atom": -0.965, "structure_is_from": "the Materials Project"}, {"formula": "C", "share_of_atoms": 0.297}, {"formula": "NH4CH2O2N", "space_group": "Ibam", "share_of_atoms": 0.103, "formation_energy_eV_per_atom": -0.731, "structure_is_from": "the Materials Project"}, {"formula": "InO(OH)", "space_group": "Pmn2_1", "share_of_atoms": 0.1, "formation_energy_eV_per_atom": -1.628, "structure_is_from": "the Materials Project"}, {"formula": "N2", "space_group": "P4_2/mnm", "share_of_atoms": 0.062, "formation_energy_eV_per_atom": -0.047, "structure_is_from": "the Materials Project"}], "energy_above_that_mixture_meV_per_atom": 241}, "measured": ["The calculation began from the structure of COD 4505573 (Cepeda et al., Crystal Growth & Design, 2012, doi:10.1021/cg201572y)."], "notes_on_the_results": {"notes": ["DFT reaches this structure both by itself and after a learned potential has taken the relaxation's first steps. No distortion of lower symmetry was looked for, except any that an order of spins or orbitals brings, so the crystal may be unstable against one.", "The crystal's relaxation moved far from the starting structure.", "Its cell's a ends 17% shorter than in the measured structure from which it began. The calculation leaves out thermal and zero-point expansion.", "The strongest bonds, judged by their lengths, form layers and separate C₂H₈N groups, and the shortest contact between those is O–H at 1.95 Å. Between atoms other than H it is O–N at 2.79 Å.", "No moments survive from a start with parallel spins.", "The band gap is direct, at the zone-boundary point k = (0, 0, 1). The conduction bands are as low at Γ, to within 0.01 eV. Here k is in the reciprocal axes of the conventional cell."]}, "run_times": {"relaxation_and_ground_state": ["The learned potential PET-MAD, first guess at the structure, which DFT may not use (80 atoms): 44 s on 4 vCPUs (AMD EPYC).", "r²SCAN+rVV10 single point, 2 runs (80 atoms, 16 k-points, spin-polarised): 20 to 21 s each on 16 vCPUs (AMD EPYC).", "r²SCAN+rVV10 relaxation, 4 runs (80 atoms): from 9 s (8 k-points, 3 steps) to 47 s (16 k-points, 13 steps) on 16 vCPUs (AMD EPYC), summing to 2.1 min.", "r²SCAN+rVV10 single point with band energies, 2 runs (80 atoms, 16 k-points): 16 s (bands at 8 k-points) and 55 s (bands at 40 k-points) on 16 vCPUs (AMD EPYC).", "Together these used 66 vCPU-minutes."]}}